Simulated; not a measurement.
{"property": "adsorption energy", "adsorbate": "Si(nPr)(OMe)3", "adsorbate_name": "trimethoxy(propyl)silane", "adsorbate_formula": "C6H16O3Si", "surface": "Ru(0001), with a quarter layer of O in hcp hollows (2×2)", "series": ["Adsorption of Si(nPr)(OMe)3 on metals with adsorbed O, changing the metal, with its usual cover of O", "Adsorption of Si(nPr)(OMe)3 on the metals, nitrides and oxides that meet in selective deposition, changing the surface", "Adsorption of Si(nPr)(OMe)3 on Ru(0001), changing how the surface is ended"], "definition": "The energy of the slab with one adsorbate, less those of the relaxed clean slab and the free adsorbate, so that a negative one means binding. It has no zero-point, thermal or spin–orbit term.", "method": "Plane-wave PAW DFT, with a dipole correction and Gaussian smearing of 0.2 eV, extrapolated to none. r²SCAN+rVV10 relaxed the slabs at a cutoff of 570 eV with a shifted 2×2 mesh, and their energies are single points with a shifted 3×3 mesh. rev-vdW-DF2 and vdW-DF2 each relaxed the lowest structure and its references again, with no search of its own (so a looser form may be lower in it) and with the slab scaled to its own lattice, at 510 eV (570 for vdW-DF2). The free adsorbate is in a box, at Γ with 0.01 eV of smearing, relaxed from a conformer that the learned potential OrbMol chose. The DFT code's cutoffs are the middle of a smooth edge, and its single points have its search for lower electronic states. The slab's runs have no spin.", "slab": "The slab was cut from the bulk crystal, with 4 atomic layers. The lowest 2 are held at the bulk's places. Its pattern was then repeated in a wider cell. Its cell has 112 Ru and 7 O, and one adsorbate on one side, which is 0.57 per nm².", "search": "The learned potential PET-MAD with D3 and another learned potential proposed poses from 240 starts and 48 further moves. DFT took a few steps in 10 trials, and went on to relax 5. The search was for the whole molecule, and didn't look for its reactions, whose products may lie much lower. Starts were put in contact, so a barrier may lie between the gas and a structure here.", "known_errors": "This sort of face wasn't checked against measurements. On others r²SCAN+rVV10 mostly bound small adsorbates too strongly, with mean errors of 23% for atoms, radicals and CO on bare metals, 31% for other molecules there and 41% on bare conducting compounds. Against the RPA on its own structures, on Cu, Ru, Mo and TiN, r²SCAN+rVV10 bound molecules more strongly by 0.42 eV on average (44%, in 38 cases), and atoms and radicals by 0.45 eV (12%, in 17). rev-vdW-DF2 did so by 21% and 13%. In 70 random cases, two searches that were at least as thorough as this one differed by over 0.05 eV in five (by up to 1.2 eV, or about 50%), and in a sixth only one of them found a minimum with the molecule whole. So a lower structure is missed in a few per cent or more. In 25 cases, 1.3 to 2 times the area moved the energy by 0.02 eV on average (1%), and 0.19 at most. On ten metallic faces two more held layers moved CO's and O's energies by 0.06 eV on average (2%), and by 0.13 at most.", "adsorption_energy_eV": {"r²SCAN+rVV10": -1.67, "rev-vdW-DF2": -1.3, "vdW-DF2": -1.02}, "agreement": "The 3 functionals agree on the sign. They span 0.65 eV, or 39% of r²SCAN+rVV10's value.", "log10_of_the_desorption_rate_per_s": {"about": "Only an estimate, which takes the binding energy for the barrier. Its prefactor of 1e16 per second is assumed, and could be off by two or three powers of ten. Each 0.1 eV of error in the energy is about another, and r²SCAN+rVV10 mostly binds too strongly, so the true rate is probably higher, and may lie outside the range. A reaction may come first.", "150 °C": {"r²SCAN+rVV10": -4, "range_over_the_functionals": [-4, 4]}, "300 °C": {"r²SCAN+rVV10": 1, "range_over_the_functionals": [1, 7]}}, "in_r²SCAN+rVV10": {"geometry": {"about": "A bond here is a distance within 0.4 Å of the sum of two covalent radii, or 0.3 Å with H.", "binding": "2 of its O are each bonded to 1 Ru of the surface.", "bonds_to_the_surface": {"adsorbate O (which had bonds to 1 C and 1 Si) to surface Ru (which had 1 O among its neighbours)": {"ang": [2.33], "bond_index_ICOBI": [0.15]}, "adsorbate O (which had bonds to 1 C and 1 Si) to surface Ru": {"ang": [2.33], "bond_index_ICOBI": [0.17]}}, "height_of_its_lowest_O_over_the_outermost_O_ang": 1.16, "its_most_changed_bonds_free_and_adsorbed_ang": {"C–O": [[1.418, 1.455], [1.418, 1.445], [1.421, 1.432]], "Si–O": [[1.628, 1.659], [1.643, 1.674], [1.63, 1.625]]}, "largest_move_in_the_slab_but_for_H_ang": {"O": 0.11}, "shortest_distance_to_its_periodic_images_ang": 6.37}, "parts_of_the_energy_eV": {"straining_the_slab": 0.15, "straining_the_adsorbate": 0.27, "between_its_periodic_images_without_the_slab": 0.0, "joining_the_two_in_those_shapes": -2.09}, "rVV10's_term_within_the_whole_eV": -0.94, "bader_charges_e": {"net_on_the_adsorbate's_atoms": 0.08, "at_its_closest_bonds_before_and_after": {"surface Ru (which had 1 O among its neighbours)": [0.24, 0.36], "adsorbate O (which had bonds to 1 C and 1 Si)": [-1.42, -1.38], "surface Ru": [-0.01, 0.12]}}, "dipole_of_the_free_adsorbate_debye": 1.21, "work_function_clean_and_covered_eV": [5.29, 4.35], "d_band_centre_of_the_clean_site_from_the_fermi_level_eV": {"Ru": -1.8}, "other_relaxed_structures": [{"binding": "2 of its O are each bonded to 1 Ru of the surface.", "closest_bonds": ["adsorbate O (which had bonds to 1 C and 1 Si) to surface Ru, 2.33 Å", "adsorbate O (which had bonds to 1 C and 1 Si) to surface Ru (which had 1 O among its neighbours), 2.35 Å"], "energy_from_the_same_zero_eV": -1.62}, {"binding": "Its Si is bonded to 1 O of the surface; 2 of its O are each bonded to 1 Ru of the surface.", "closest_bonds": ["adsorbate Si (which had bonds to 1 C and 3 O) to surface O (which had bonds to 3 Ru), 1.98 Å", "adsorbate O (which had bonds to 1 C and 1 Si) to surface Ru (which had 1 O among its neighbours), 2.33 Å"], "energy_from_the_same_zero_eV": -1.02}], "structure": {"about": "In Å, from the slab's nearest atom, with z along the outward normal.", "cell_ang": [[14.271, 0.0, 0.0], [-7.136, 12.359, 0.0], [0.0, 0.0, 31.0]], "adsorbate": ["Si -4.66 0.79 2.16", "C -6.30 4.63 2.74", "C -6.26 3.14 2.43", "C -4.94 2.48 2.86", "H -7.24 5.08 2.41", "H -6.18 4.82 3.81", "H -5.48 5.15 2.21", "H -7.11 2.64 2.91", "H -6.41 3.00 1.35", "H -4.11 3.11 2.52", "H -4.88 2.44 3.95", "C -2.10 1.01 1.91", "O -3.32 0.72 1.16", "H -1.64 1.91 1.50", "H -1.42 0.17 1.80", "H -2.33 1.16 2.97", "C -4.14 -1.65 3.14", "O -4.45 -0.27 3.38", "H -3.93 -2.11 4.11", "H -4.98 -2.16 2.68", "H -3.27 -1.75 2.49", "C -7.11 -0.24 1.84", "O -5.92 0.29 1.21", "H -7.27 -1.26 1.46", "H -6.98 -0.28 2.92", "H -7.96 0.40 1.58"], "nearest_atoms_of_the_slab": ["O 0.00 0.00 0.00", "Ru -5.68 -0.20 -1.06", "Ru -3.09 0.60 -1.15", "O -9.20 1.77 0.02", "O -4.09 3.54 0.00", "O -5.08 -1.86 -0.02", "Ru -8.19 -1.18 -1.23", "Ru -0.55 1.56 -1.14", "Ru -5.19 2.33 -1.17", "Ru -7.16 4.13 -1.23", "Ru -7.60 1.49 -1.17", "Ru -2.47 3.24 -1.14", "O -8.17 7.06 0.01", "Ru -1.09 -1.24 -1.13", "Ru -6.20 -3.03 -1.14", "Ru -4.64 5.10 -1.13", "Ru -10.27 0.53 -1.13", "Ru -3.48 -2.10 -1.14", "Ru -0.08 4.06 -1.13", "Ru -6.55 6.76 -1.12", "Ru -8.60 -3.84 -1.13"]}}, "as_the_other_functionals_relaxed_it": {"rev-vdW-DF2": {"lattice_longer_by_percent": 0.5, "bond_from_its_O_to_Ru_ang": 2.35}, "vdW-DF2": {"lattice_longer_by_percent": 3.6, "binding": "Its O is near enough to the surface's Ru for a long or partial bond.", "distance_from_its_O_to_Ru_ang": 2.55}}, "orbital_levels_from_the_vacuum_eV": {"about": "An empty level within 1.2 eV of the vacuum is left out.", "r²SCAN+rVV10": {"free_adsorbate": {"highest_filled": -6.64}}}, "runs_below": "They are those on the slab with its adsorbate, and any that ran out of memory. The references' had like inputs, and are left out with their warnings. The first steps were stopped after six on purpose, which the DFT code can call a failure.", "run_times": ["relaxations with a learned potential, and not DFT (145 atoms): 49 s on one shared H100.", "search for poses with the learned potential PET-MAD-S 1.6.0 and D3 (145 atoms): 1,738 s on 16 vCPUs (AMD EPYC).", "r²SCAN+rVV10 first steps from several poses in the DFT code, 3 runs (145 atoms): 1,208 to 2,406 s each on 16 vCPUs (AMD EPYC).", "r²SCAN+rVV10 relaxation, 5 runs (145 atoms): 229 to 1,800 s each on 16 vCPUs (AMD EPYC).", "r²SCAN+rVV10 single point, 4 runs (145 atoms): 492 to 1,123 s each on 32 vCPUs (AMD EPYC, Intel Xeon).", "rev-vdW-DF2 relaxation (145 atoms): 1,076 s on 16 vCPUs (AMD EPYC).", "rev-vdW-DF2 single point (145 atoms): 100 s on 32 vCPUs (AMD EPYC).", "vdW-DF2 relaxation (145 atoms): 1,875 s on 16 vCPUs (AMD EPYC).", "vdW-DF2 single point (145 atoms): 164 s on 32 vCPUs (AMD EPYC)."]}